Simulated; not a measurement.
{"formula": "PbMn2SnO6", "space_group": "R3", "property": "magnetic ordering temperature, exchange couplings and magnons", "method": {"name": "r²SCAN+U (U = 1.7 eV on Mn) fit to collinear orders' energies, with a classical Monte Carlo", "program": "The DFT code and UppASD 6.0.2", "known_error": "On oxides and fluorides with a U it was mostly too low, and came within a quarter of the measured ordering temperature for 7 of 9 in our first test but only 1 of 11 in a second, where it gave 0.1 to 2 times the measured one, and it was far too high for a ferromagnetic iodide."}, "notes": ["The couplings are from the energies of collinear orders, with the relaxed crystal held. 17 runs were made, in cells of up to 20 atoms. The k-meshes have 72 to 196 points.", "The magnons are from linear spin-wave theory without anisotropy.", "The Curie–Weiss temperature is much rougher than an ordering temperature, and can have the wrong sign where couplings compete.", "A coupling's neighbours are the number of such pairs that an atom of its first site has, on average.", "With a U the couplings and magnons may still be too strong. Classical spins order too low, which can hide that in the temperature.", "An element's sites are numbered as they come in the structure.", "The values leave out spin–orbit coupling.", "The remaining notes are on the crystal's structure and ground state.", "In our tests on oxides of divalent Mn or Ni, the gap in r²SCAN with a U was mostly too narrow, by up to 1.8 eV.", "r²SCAN+U can choose the wrong magnetic order, or give one to a crystal that really has none."], "caution": "Some of these results are doubtful; see the notes after them.", "structure": {"cell": {"a": 5.351, "c": 14.801}, "sites": [["Pb", "3a", 0, 0, 0], ["Mn", "3a", 0, 0, 0.2211], ["Mn", "3a", 0, 0, 0.7365], ["Sn", "3a", 0, 0, 0.5291], ["O", "9b", 0.0342, 0.6767, 0.8071], ["O", "9b", 0.1058, 0.3356, 0.2912]], "relaxed_in": "r²SCAN+U (U = 1.7 eV on Mn)", "starting_structure": "a calculated one from the Alexandria database"}, "values": {"curie_temperature_K": 214, "mean_field_temperature_K": 324, "curie_weiss_temperature_K": 290, "model_keeps_the_order": true, "magnon_bandwidth_meV": 92, "spin_wave_stiffness_meV_Å2": 92, "exchange_stiffness_pJ_per_m": 2.4, "mean_spins_with_what_they_induce_μB": {"Mn1": 3.0, "Mn2": 5.0}, "chief_couplings": [{"pair": "Mn1–Mn2", "distance_Å": 3.82, "neighbours": 3, "J_meV": 6.4}, {"pair": "Mn1–Mn2", "distance_Å": 4.1, "neighbours": 3, "J_meV": 22.5}, {"pair": "Mn1–Mn1", "distance_Å": 5.35, "neighbours": 6, "J_meV": -1.0}]}, "ground_state": {"method": "r²SCAN+U", "program": "dft", "energy_above_hull_meV_per_atom": 106, "magnetic_order": "ferromagnetic"}, "notes_on_the_results": {"notes": ["They are fitted to E = −Σ J e·e over pairs of unit vectors, so a positive J favours parallel spins. There are 7 couplings, out to 6.6 Å, which take in those of longer bonds. Of the couplings, 4 are too small to tell from none, and taken as none. The fit misses the energies by 1.3 meV per spin, where those energies span 88 meV per spin. So large a misfit could hide weak couplings that matter, so the results are rough.", "All of one atom's couplings add up to: Mn1 +80.4, Mn2 +86.7 meV.", "In the model this order is stable against every small turn, so no spiral, canting or other order lies lower.", "With the same couplings, quantum spins that all had one S would have mean-field and Curie–Weiss temperatures (S + 1)/S times as large as these classical ones. But the model's moments differ in size, and if the real spins do too, no such factor holds."]}, "run_times": {"this_property": ["r²SCAN+U single point, 2 runs (10 atoms, 196 k-points, spin-polarised): 12 s each on 4 vCPUs (AMD EPYC).", "r²SCAN+U single point, 15 runs (20 atoms, spin-polarised): from 6 s (98 k-points) to 18 s (72 k-points) on 16 vCPUs (AMD EPYC), summing to 2.7 min.", "UppASD, classical Heisenberg Monte Carlo temperature scan with the model's ground state and spin waves (2 spins and 9 couplings per cell, supercells of some thousands of spins): 25 s on 16 vCPUs (AMD EPYC).", "Together these used 51 vCPU-minutes."]}}